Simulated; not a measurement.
{"formula": "NaLiGe2Br6", "space_group": "C2/c", "property": "band gap", "method": {"name": "HSE06, without phonons or spin–orbit coupling, but for the values that name the coupling", "program": "dft", "known_error": "In our tests on 31 oxides and halides of Zn, Cd, Ga, In, Ge, Sn or Sb, HSE06's gap was nearly always narrower than the measured one, by 0.55 eV on average."}, "notes": ["HSE06's band edges were sought on its k-mesh, at points where the ground state's bands lie at or near their edges, and where its own levels pointed to a narrower gap. So a place that symmetry doesn't fix is usually taken from those bands, and is only rough.", "If this is a halide perovskite, its gap with the coupling is far too narrow: in our tests by 0.5 eV with germanium, and in static cubic cells by 1.1 to 2.1 with tin and 1.5 with lead.", "Coordinates of k are in the reciprocal axes of the conventional cell."], "structure": {"cell": {"a": 13.205, "b": 12.305, "c": 7.403, "beta": 103.67}, "sites": [["Na", "4e", 0, 0.0861, 0.25], ["Li", "4e", 0, 0.7323, 0.25], ["Ge", "8f", 0.2443, 0.4188, 0.9496], ["Br", "8f", 0.1226, 0.2344, 0.0864], ["Br", "8f", 0.1334, 0.0732, 0.6277], ["Br", "8f", 0.126, 0.3975, 0.6279]], "relaxed_in": "r²SCAN+rVV10", "starting_structure": "a calculated one from the Alexandria database"}, "values": {"band_gap_eV": 3.93, "gap_type": "indirect", "valence_top_at": "near k = (0.03, 0.75, 0.17)", "conduction_bottom_at": "near k = (0.6, 0, −0.1)", "least_direct_gap_eV": 3.96, "least_direct_gap_at": "zone-boundary point k = (1, 0, 0)", "band_gap_with_spin_orbit_eV": 3.9}, "ground_state": {"method": "r²SCAN+rVV10", "program": "dft", "energy_above_hull_meV_per_atom": 30, "band_gap_eV": 3.38, "magnetic_order": "none"}, "notes_on_the_results": {"notes": ["At their nearest, the two edges' k-points lie 0.22 Å⁻¹ apart.", "The gap with spin–orbit coupling is HSE06's, less the 0.03 eV that the coupling takes from the gap in r²SCAN on this structure."]}, "run_times": {"this_property": ["HSE06 single point with band energies (20 atoms, 12 k-points, bands at 8 k-points): 53 s on 16 vCPUs (Intel Xeon).", "r²SCAN single point (20 atoms, 18 k-points): 11 s on 4 vCPUs (Intel Xeon).", "r²SCAN single point (20 atoms, 75 k-points): 23 s on 16 vCPUs (Intel Xeon).", "r²SCAN single point with band energies, 5 runs (20 atoms, 18 k-points): from 7 s (bands at 57 k-points) to 27 s (bands at 68 k-points) on 16 vCPUs, summing to 61 s.", "r²SCAN+SOC single point with band energies (20 atoms, 18 k-points, with a search for the band edges over many further k-points): 26 s on 16 vCPUs (Intel Xeon).", "Together these used 44 vCPU-minutes.", "Of these, the runs added for a study of the band edges with spin–orbit coupling (methods run: r²SCAN, r²SCAN+SOC) used 30 vCPU-minutes.", "A calculation may also rest on runs that weren't added for it."]}}